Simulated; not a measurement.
{"defect": "a regular Si atom, as a place where a carrier may trap itself", "place": "2.4 Å into the amorphous SiO₂ from interface 1, the upper (110) face of Si under SiO₂", "stack": "HfO₂/SiO₂ on Si(110)", "series": ["regular sites of one stack as traps, in a stack of HfO₂/SiO₂ on Si(110)"], "model": "The clean cell has 290 atoms and is 10.9 × 11.5 Å in the plane. It repeats 15 Å of Si, 5 Å of amorphous SiO₂, 10 Å of amorphous HfO₂ and 5 Å of amorphous SiO₂, with no vacuum. The cell is a periodic stack of 15 Å of Si(110), at its own r²SCAN lattice in the plane, and 10 Å of amorphous HfO₂, of about 8.9 g/cm³, with 5 Å of amorphous SiO₂ between them on each side. The channel's two faces have 20 Si–O and 4 Si–H bonds. The film has just enough oxygen to close every shell. The learned potentials NEP89 and PET-MAD melted the film and cooled it over about 160 ps, with restraints that kept the faces' chosen bonds, the layers and a small dipole, and kept it from crystallising. It was chosen from several such quenches for a clean gap and a weak field in the channel, in r²SCAN. r²SCAN made and undid 24 defects in it, to let it settle, and relaxed its atoms and its period. A real interface has many local structures, and this is only one model.", "method": "Plane-wave PAW DFT in our DFT code, with waves that fade out about a cutoff of 510 eV and end at 561, the one k-point (¼, ¼, ¼) and 0.01 eV of Gaussian smearing. The meta-GGA r²SCAN and the screened hybrid HSE06 each relaxed all the atoms, at a fixed lattice. The learned potential PET-MAD, which knows no charge, relaxed 40 starts near this site and proposed 8 forms. Rough neutral single points, and then the relaxed states' orbitals, suggested which charges could be stable with the Fermi level between about -1.6 and 2.7 eV on HSE06's scale below. No charge past ±4 was tried, nor past ±2 in a cell that differs from the clean one only by an O atom or an added H. r²SCAN relaxed the likeliest forms, and some that were built by rule, with the charge 0 or −1. In each charge that it held, it also relaxed any new form among the lowest two that another learned potential found from those forms and 32 or more distortions. That search had two rounds, whose starts and forms are counted together, repeats included. The second had more and other distortions, and handed up to twice as many forms to r²SCAN. HSE06 relaxed the lowest of them and further starts, with the charge 0 or −1. Each charge's lowest state was then solved again, in every functional, with a free spin and a search for lower electronic states. A charge counts only if it stays at the defect. Its periodic images are removed by this study's own solution of Komsa and Pasquarello's model, with a Gaussian charge and a fitted dipole between layers of calculated permittivity, lined up at the far atoms. As a check, HSE06 relaxed each state again in a cell of twice the area, without that search. A layer's band edges are calculated apart, in the same functional on a k-mesh, and lined up by the potential at its inner atoms. They are the bulk material's, and lack a thin layer's confinement, though a monolayer's are those of the lone sheet. A crystal's have r²SCAN's shift from spin–orbit coupling, which nothing else has, and a glass's lie in the tails of its bands. No energy has vibrations or temperature.", "known_errors": "Against 10 measured levels of dangling bonds at Si and SiC under SiO₂, HSE06 was 0.58 eV off on average (28% of the gap). That failed our check, as it did no better between like cases than predicting no change. On Si its +1/0 levels were on average 0.31 eV too low (28%), and its 0/−1 levels 0.13 eV too high (12%). On SiC those of a C adatom over a second-layer C, which may not be the measured centre, were 2.01 eV too high (62%). Against 46 measured levels of main-group defects in bulk crystals, placed in the middle of such stacks' channels, HSE06 gave a value for 43, and was 0.13 eV off on average (7% of the gap). That missed our marks, but beat predicting no change between like cases. Against 24 measured levels of transition metals placed likewise, HSE06 was 0.18 eV off on average (13% of the gap). That passed our check. Against 9 measured levels in insulators, which are less surely assigned, HSE06 gave a value for 7, and was 0.54 eV off on average (8% of the insulator's calculated gap), mostly too low. That missed our marks, but beat predicting no change between like cases. Against 36 measured valence offsets at insulators, HSE06 was 0.73 eV off on average (36% of their size), mostly too low. That missed our marks, but beat predicting no change between like cases. HSE06's isotropic hyperfine couplings were a median of 22% from 9 measured ones. That missed our marks, but beat predicting no change between like cases. This stack's HSE06 barrier for holes from Si into amorphous SiO₂, as a mean over its interfaces, is 0.91 eV (20%) under the median of 4 laboratories' measurements. This stack's HSE06 barrier for holes from amorphous HfO₂ into amorphous SiO₂, as a mean over its interfaces, is 0.26 eV (25%) under the median of 2 laboratories' measurements. This stack's HSE06 barrier for electrons from the valence edge of Si into amorphous SiO₂, as a mean over its interfaces, is 0.33 eV (8%) under the median of 2 laboratories' measurements. A 4×4 k-mesh moved r²SCAN's formation energies of seven defects by up to 0.03 eV (about 1%) in a stack on Si that is 12 Å wide, and a Si vacancy's by 0.18 eV (about 5%) in one of 11 Å. The search for forms had one round unless the method says two, and it can miss a lower one, above all in a glass. After one round, a harder search put some charge over 0.1 eV lower in r²SCAN in 18 of 70 random defects, by 0.55 eV on average (19% of those formation energies) and up to 1.3. After two, a third round did so in 8 of 50 others, by 0.47 eV on average (23% of those formation energies) and up to 1.0. A state with fewer than two unpaired electrons had our DFT code's light search for lower electronic states, and its standard one lowered none of 180 such states. In 139 defects, VASP's r²SCAN levels on the same structures differed by 0.02 eV on average (0.8% of the first layer's HSE06 gap).", "notes": ["The clean stack has this site as it stands, so the formation energies are only those of charging or reshaping it.", "None of the other charges that were tried gave HSE06 a deep level in that range. This cell can't show a shallow level.", "The defect may have further levels in its own layer's wider gap, since a charge whose orbital lies in the bands of Si can't be kept on it here."], "conventions": "Edges, levels and orbitals count from each functional's own valence edge of Si, where that layer comes nearest to the defect. A formation energy has the Fermi level there. Atoms keep their numbers in the clean stack. The near atoms' places count from the defect's centre, with z across the layers. Each is at its periodic image nearest that, so a bond may cross the cell's edge. An IAO charge is an atom's charge in our DFT code's intrinsic atomic orbitals.", "the_site_in_the_clean_stack_in_HSE06": {"atoms": [{"atom": "Si212", "bonds_angstrom": ["O 1.593", "O 1.617", "O 1.621", "O 1.628"], "bond_angles_degrees": [103.9, 104.5, 106.5, 107.0, 112.1, 122.8], "iao_charge": 1.81}]}, "band_edges_eV": {"HSE06": {"Si": {"valence": 0.0, "conduction": 1.13}, "amorphous SiO₂": {"valence": -3.62, "conduction": 3.85}, "amorphous HfO₂": {"valence": -2.85, "conduction": 2.7}}, "HISS": {"Si": {"valence": 0.0, "conduction": 1.41}, "amorphous SiO₂": {"valence": -4.13, "conduction": 4.41}, "amorphous HfO₂": {"valence": -3.23, "conduction": 3.12}}, "TASK": {"Si": {"valence": 0.0, "conduction": 1.0}, "amorphous SiO₂": {"valence": -3.41, "conduction": 5.08}, "amorphous HfO₂": {"valence": -2.6, "conduction": 2.72}}, "r²SCAN": {"Si": {"valence": 0.0, "conduction": 0.76}, "amorphous SiO₂": {"valence": -3.04, "conduction": 3.33}, "amorphous HfO₂": {"valence": -2.37, "conduction": 2.08}}, "G₀W₀ from HSE06, in the bulk crystal, on HSE06's scale, with no like correction to the defect's levels": {"known_error": "G₀W₀'s edges aren't shown to be better than the hybrids'. It has no vertex terms or vibrations, its gap of Si is 1.41 eV, or 26% over the 1.12 measured at room temperature, and a start from r²SCAN made seven crystals' gaps 6 to 15% narrower.", "Si": {"valence": -0.55, "conduction": 0.86}}}, "lowest held charges as the Fermi level rises through the gap of Si": {"HSE06": ["0"], "HISS": ["0"], "TASK": ["0"], "r²SCAN": ["0"]}, "charge_states": [{"charge": "0", "formation_energy_eV": {"HSE06": 0.0, "HISS": 0.0, "r²SCAN": 0.0}, "in_HSE06": {"net_spin_moment_mu_B": 0, "atoms": [{"atom": "Si212", "bonds_angstrom": {"O101": 1.593, "O223": 1.617, "O167": 1.621, "O272": 1.628}, "bond_angles_degrees": [103.9, 104.4, 106.5, 107.0, 112.2, 122.8], "iao_charge": 1.81, "iao_charge_in_the_clean_stack": 1.81}], "largest_move_of_a_host_atom_angstrom": {"within 5 Å": 0.01, "beyond": 0.0}, "included_correction_for_periodic_images_eV": 0.0, "near_atoms_angstrom": {"Si212": [0.0, 0.0, 0.0], "O101": [0.41, -0.2, -1.53], "O223": [1.08, 0.01, 1.21], "O167": [-0.75, 1.44, 0.04], "O272": [-1.03, -1.23, 0.29], "Si175": [-2.19, 1.63, -0.65], "Si125": [-2.52, -1.29, -0.33], "Si137": [0.79, -0.41, 2.76], "O209": [-3.01, 0.24, -0.52], "Si89": [0.66, 0.02, -3.15], "O133": [-0.69, -0.1, 3.25], "O152": [3.41, 0.89, -0.77], "O140": [1.34, -1.99, 2.78], "O100": [-2.21, 1.96, -2.22], "O102": [-2.61, -2.11, -1.7], "O108": [2.91, -1.56, -1.93], "H106": [2.44, 2.33, -2.04]}}, "change of HSE06's formation energy in a cell of twice the area, eV": 0.0}], "charges_tried_and_not_held": {"HSE06": {"−1": "an electron lay in the stack's own empty states, wholly or in part"}, "r²SCAN": {"−1": "an electron lay in the stack's own empty states, wholly or in part"}}, "run_times": ["r²SCAN relaxation in our DFT code (290 atoms): 198 s on 16 vCPUs (AMD EPYC).", "search of the defect's forms with the learned potential PET-MAD, 2 runs (290 atoms): 282 to 501 s each on 16 vCPUs (AMD EPYC, Intel Xeon).", "r²SCAN single point with a search for lower states in our DFT code (290 atoms): 184 s on 32 vCPUs (AMD EPYC).", "r²SCAN rough single points on the proposed forms in our DFT code, 2 runs (290 atoms): 266 to 285 s each on 16 vCPUs (AMD EPYC 9755).", "r²SCAN relaxation in our DFT code, 4 runs (290 atoms): 13 to 41 s each on one H100.", "relaxations with a learned potential, and not DFT, 2 runs (290 atoms): 8 to 21 s each on one shared H100.", "r²SCAN single point with a search for lower states in our DFT code (290 atoms): 20 s on one H100.", "HSE06 relaxation in our DFT code (290 atoms): 464 s on 32 vCPUs (AMD EPYC).", "HSE06 single point with a search for lower states in our DFT code (290 atoms): 86 s on one H200.", "HSE06 relaxation in our DFT code, 4 runs (290 to 580 atoms): 21 to 90 s each on one H100.", "HSE06 single point with a search for lower states in our DFT code (290 atoms): 71 s on one H100.", "HISS single point with a search for lower states in our DFT code (290 atoms): 92 s on one H100.", "HISS single point with a search for lower states in our DFT code (290 atoms): 100 s on one H200.", "TASK single point with a search for lower states in our DFT code (290 atoms): 20 s on one H100.", "TASK single point with a search for lower states in our DFT code (290 atoms): 185 s on 32 vCPUs (AMD EPYC)."]}